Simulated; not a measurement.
{"formula": "MgSO4", "space_group": "Cmcm", "property": "Seebeck coefficient against doping and temperature", "of": {"carriers": "holes"}, "method": {"name": "Boltzmann equation at a constant relaxation time, on r²SCAN's bands with spin–orbit coupling", "program": "The DFT code and BoltzTraP2 26.3.1"}, "notes": ["BoltzTraP2 interpolated the bands from 158 k-points that symmetry leaves distinct, and misses further points near the edges by about 1 meV.", "Each mass is that of one parabolic band with as many holes and the same conductivity or Seebeck coefficient.", "The values without an axis are for grains of all orientations side by side.", "While one sign of carrier conducts, the coefficient depends on how the relaxation time changes with energy, and not on its length. The second set of values has scattering in proportion to the density of states, which in doped crystals missed measurements by more, nearly always falling short, and sometimes had the wrong sign.", "Doping only moves the Fermi level in the static crystal's bands, which is crude at 10²¹ per cm³. Phonon drag and polarons are left out, and whether the crystal can be so doped or so heated isn't calculated.", "The remaining notes are on the crystal's structure and ground state.", "The gap in r²SCAN is typically 20 to 30% too narrow, by our tests."], "caution": "Some of these results are doubtful; see the notes after them.", "values": {"net_doping_per_cm3": [1e+18, 1e+19, 1e+20, 1e+21], "seebeck_coefficient_microvolt_per_K": {"300 K": [676, 479, 291, 134], "600 K": [781, 582, 385, 195], "900 K": [824, 625, 427, 232]}, "seebeck_coefficient_with_scattering_by_density_of_states_microvolt_per_K": {"300 K": [560, 363, 179, 75], "600 K": [693, 495, 301, 135], "900 K": [759, 561, 364, 178]}, "seebeck_coefficient_by_axis_microvolt_per_K": {"a": {"300 K": [688, 490, 302, 140], "600 K": [792, 594, 397, 206], "900 K": [834, 635, 437, 241]}, "b": {"300 K": [685, 488, 299, 133], "600 K": [770, 572, 374, 179], "900 K": [806, 608, 410, 212]}, "c": {"300 K": [640, 443, 255, 113], "600 K": [755, 557, 361, 178], "900 K": [810, 612, 414, 222]}}, "conductivity_over_relaxation_time_1e18_per_ohm_m_s": {"300 K": [0.012, 0.12, 1.2, 11], "600 K": [0.011, 0.11, 1.1, 10], "900 K": [0.0089, 0.089, 0.89, 8.5]}, "conductivity_over_relaxation_time_by_axis_1e18_per_ohm_m_s": {"a": {"300 K": [0.019, 0.19, 1.9, 20], "600 K": [0.019, 0.19, 1.8, 18], "900 K": [0.016, 0.16, 1.6, 16]}, "b": {"300 K": [0.0087, 0.087, 0.87, 8.8], "600 K": [0.0076, 0.076, 0.76, 7.1], "900 K": [0.006, 0.06, 0.6, 5.5]}, "c": {"300 K": [0.0083, 0.082, 0.78, 5.8], "600 K": [0.0056, 0.056, 0.55, 4.8], "900 K": [0.0043, 0.043, 0.42, 3.9]}}, "fermi_level_below_the_valence_band_top_eV": {"300 K": [-0.12, -0.06, 0.0, 0.09], "600 K": [-0.33, -0.21, -0.09, 0.05], "900 K": [-0.55, -0.37, -0.19, 0.0]}, "conductivity_mass_in_electron_masses": {"300 K": [2.3, 2.3, 2.4, 2.5], "600 K": [2.7, 2.7, 2.7, 2.8], "900 K": [3.2, 3.2, 3.2, 3.3]}, "seebeck_mass_in_electron_masses": {"300 K": [4.1, 4.1, 4.4, 5.2], "600 K": [4.6, 4.6, 4.6, 4.6], "900 K": [4.3, 4.3, 4.3, 4.2]}, "highest_power_factor_over_relaxation_time_1e10_W_per_m_K2_s": {"300 K": 20, "600 K": 38, "900 K": 45}, "doping_at_that_power_factor_per_cm3": {"300 K": 1e+21, "600 K": 1e+21, "900 K": 1e+21}, "seebeck_coefficient_at_that_power_factor_microvolt_per_K": {"300 K": 136, "600 K": 195, "900 K": 232}, "gap_of_these_bands_eV": 6.59}, "structure": {"cell": {"a": 5.184, "b": 7.899, "c": 6.464}, "sites": [["Mg", "4a", 0, 0, 0], ["S", "4c", 0, 0.351, 0.25], ["O", "8f", 0, 0.2493, 0.0621], ["O", "8g", 0.2346, 0.4622, 0.25]], "relaxed_in": "r²SCAN", "starting_structure": "a measured one from the Crystallography Open Database"}, "ground_state": {"method": "r²SCAN", "program": "dft", "energy_above_hull_meV_per_atom": 0, "magnetic_order": "none"}, "notes_on_the_results": {"notes": ["The bands have a gap of 6.59 eV, against a gap of 6.59 eV without spin–orbit coupling.", "Within 0.3 eV of their top, the valence bands have maxima at the zone-boundary point k = (0, 1, 0) (one valley), at the zone-boundary point k = (0, 0, 0.5) (one valley, shared by 2 bands, 0.06 eV lower) and at a point near k = (0, 0.29, 0) (2 valleys, 0.30 eV lower). Here k is in the reciprocal axes of the conventional cell. Valleys with a barrier of under 15 meV between them count as one.", "The highest power factor is sought among the dopings of 10¹⁷ to 10²¹ per cm³ that give the coefficient the carriers' own sign, and leave the Fermi level within 0.5 eV of the gap. At 600 and 900 K it is still rising at one of those limits."], "on_the_method": {"known_error": "In our only tests with gaps over 1 eV in r²SCAN, on three oxides and TiCoSb, whose gaps reach 2.2 eV, it fell short of all 14 measured coefficients, typically by a third."}}, "run_times": {"this_property": ["r²SCAN+SOC single point with band energies, 3 runs (12 atoms, 72 k-points): from 7 s (bands at 27 k-points) to 12 s (bands at 104 k-points) on 16 vCPUs (AMD EPYC), summing to 28 s.", "BoltzTraP2, band interpolation and Boltzmann transport (12 atoms, 8 bands, 158 irreducible k-points): 8 s on 4 vCPUs (Intel Xeon).", "BoltzTraP2, band interpolation and search for valleys (12 atoms, 8 bands, 158 irreducible k-points): 4 s on 4 vCPUs (Intel Xeon).", "Together these used 8.3 vCPU-minutes."]}}